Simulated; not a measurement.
{"material": "amorphous Ge₃₄As₃₃Se₃₃", "family": "selector and phase-change alloys", "design": {"base": "Ge", "second": "Se", "second_percent": 33, "third": "As", "third_percent": 33, "fourth": null, "fourth_percent": 0}, "nominal_atomic_percent": {"As": 33.0, "Ge": 34.0, "Se": 33.0}, "method": "A learned potential (a NEP) cooled 6 melts of about 100 atoms (starting temperature 1200 K) at 0.7 K/ps, under 0.3 GPa, and another, PET-MAD, annealed them. r²SCAN+rVV10 then relaxed each glass's atoms and volume at 0 K. The melts were cooled under a load, which was chosen to bring six trial glasses near their measured densities. So fast a quench leaves more disorder than a real glass has, and the composition may really crystallise or unmix. VASP then calculated the cells in r²SCAN+rVV10 at one k-point, without spin. A cell counts as relaxed if no force is over 0.15 eV/Å. A learned potential proposes how the ions follow a strain or a field, and directions in which it slides are pinned. That can leave one cell's modulus a fifth too high. The moduli are Voigt's averages, an upper bound. Neighbours are counted within 0.4 Å of the sum of their covalent radii but not across four-membered rings, and their means are over the atoms. The mean bond length averages each kind of bond's median. The formation energy is from the elements' crystals and molecules, whose runs had their own cutoff and k-meshes, with no correction. The electrons' responses are plain r²SCAN's. The spectrum is of independent electrons on a finer mesh, with the empty bands raised by HSE06's shift. Tauc's line is fitted where α is 100,000 to 400,000 per cm. The index is at 1550 nm, from that spectrum alone. The index leaves out the defects' absorption, below the Tauc gap or under 0.25 eV in r²SCAN. From that cut up to the foot of the range of Tauc's fit, or to 0.2 eV above the cut if that is higher, ε₂ is capped by a curve of Tauc's form, (1 − cut/E)², which is scaled to meet the spectrum there, so that ε₂ falls to zero with no step. That shape is a choice. The index's standard error holds the cut and the cap still. A nearly gapless cell's index can be a fifth from the others'.", "check_against_measurements": {"summary": "Against measurements on chalcogenide films and glasses, this method's mean error, and its root-mean-square error in a change, were: density 3% low and 4% (32 cases, and 1 with no value); Young's modulus 14% low and 20% (32 cases); index 7% high and 11% (18 cases); dielectric constant κ 4% high and 24% (8 cases, and 2 with no value); Tauc gap 22% low and 29% (27 cases). Over amorphous materials of all sorts, they were 1% high and 2% for 50 bond lengths, and 1% high and 13% for 53 coordination numbers. Between like materials the Tauc gap did no better than predicting no change. There were too few cases to judge dielectric constant κ. No formation energy or thermal conductivity was compared. The check didn't have the cap on the spectrum, so the errors with that are untested.", "properties": {"density": {"bar": "met", "least_change_taken_as_resolved": "10%"}, "Young's modulus": {"bar": "missed, with an error in a change of 20%, against a bar of 13% and 44% for predicting no change", "least_change_taken_as_resolved": "22%"}, "refractive index": {"bar": "missed, with an error in a change of 11%, against a bar of 3.5% and 22% for predicting no change", "least_change_taken_as_resolved": "13%"}, "mean bond length": {"bar": "missed, with an error in a change of 2.7% among films, against a bar of 2% and 22% for predicting no change", "least_change_taken_as_resolved": "4%"}, "mean coordination number": {"bar": "missed, with an error in a change of 13% (15% among films), against a bar of 10% and 69% for predicting no change", "least_change_taken_as_resolved": "17%"}}, "failed": {"Tauc gap, between like materials": "an error in a change of 29%, against a bar of 9% and 24% for predicting no change"}}, "density_g_per_cm3": {"mean": 4.732, "standard_error": 0.029, "cells": 6}, "youngs_modulus_gpa": null, "refractive_index": {"mean": 3.556, "standard_error": 0.041, "cells": 4}, "static_dielectric_constant": {"mean": 16.58, "standard_error": 0.986, "cells": 3}, "tauc_gap_ev": {"mean": 0.83, "standard_error": 0.032, "cells": 4}, "mean_coordination": {"mean": 3.033, "standard_error": 0.013, "cells": 6}, "mean_bond_length_angstrom": {"mean": 2.453, "standard_error": 0.001, "cells": 6}, "formation_energy_ev_per_atom": {"mean": -0.04, "standard_error": 0.002, "cells": 6}, "reuss_lower_bound_on_youngs_modulus_gpa": null, "neighbours": {"As": {"As": {"number": 1.414, "median_distance_angstrom": 2.484}, "Ge": {"number": 1.455, "median_distance_angstrom": 2.49}, "Se": {"number": 0.242, "median_distance_angstrom": 2.419}}, "Ge": {"As": {"number": 1.412, "median_distance_angstrom": 2.49}, "Ge": {"number": 0.569, "median_distance_angstrom": 2.518}, "Se": {"number": 1.843, "median_distance_angstrom": 2.408}}, "Se": {"As": {"number": 0.242, "median_distance_angstrom": 2.419}, "Ge": {"number": 1.899, "median_distance_angstrom": 2.408}}}, "spectrum": {"note": "Near and below the gap it includes the defect states that so fast a quench leaves. There one cell's transition can dominate, and so coarse a mesh can exaggerate it.", "photon_energy_ev": [0.3, 0.8, 1.3, 1.8, 2.3, 2.8, 3.3, 3.8], "epsilon_2": [0.0, 2.058, 3.757, 5.946, 8.067, 9.772, 11.19, 11.949]}, "each_cells_hse06_gap_between_levels_at_gamma_ev": [0.773, 0.628, 0.884, 1.022], "hse06_shift_of_the_spectrum_ev": 0.36, "each_cells_refractive_index": [3.648, 3.504, 3.471, 3.598], "notes_on_the_results": {"why_null": "Values of youngs_modulus_gpa and reuss_lower_bound_on_youngs_modulus_gpa that aren't known to be sound are left out.", "remarks": ["Cell 2 gave no response to a field. The electrons didn't reach self-consistency.", "HSE06's highest filled and lowest empty levels at Γ may be a defect's.", "HSE06's shift is how much further apart it puts the six levels on each side of the gap, on average, than r²SCAN does.", "Tauc's line is fitted to the cells' mean r²SCAN spectrum of independent electrons, raised by HSE06's shift, where α is 100,000 to 400,000 cm⁻¹.", "The cells that have a spectrum have a mean density of 4.767 g/cm³.", "The index depends on the place and the shape of its cut. With a linear ramp from 0.2 eV below the cut to 0.2 eV above it, in place of the cap, it would be 3.719."]}, "run_times": ["melt and quench on a learned NEP in LAMMPS, and an anneal on PET-MAD-S 1.6, 6 runs (97 to 103 atoms): 1,779 to 1,918 s each on 4 vCPUs (AMD EPYC).", "r²SCAN+rVV10 relaxation in VASP, 6 runs (97 to 103 atoms): 449 to 1,033 s each on 16 vCPUs (AMD EPYC, Intel Xeon).", "r²SCAN response to a field in VASP, 3 runs (97 to 103 atoms): 2,469 to 2,919 s each on 16 vCPUs (AMD EPYC).", "r²SCAN+rVV10 force constants in VASP, 3 runs (97 to 103 atoms): 417 to 787 s each on 16 vCPUs (AMD EPYC, Intel Xeon).", "r²SCAN+rVV10 elastic constants in VASP, 6 runs (97 to 103 atoms): 646 to 1,261 s each on 16 vCPUs (AMD EPYC, Intel Xeon).", "HSE06 levels in VASP, 4 runs (97 to 103 atoms): 203 to 239 s each on 16 vCPUs (AMD EPYC).", "r²SCAN optical spectrum in VASP, 4 runs (97 to 103 atoms): 373 to 829 s each on 16 vCPUs (AMD EPYC, Intel Xeon).", "r²SCAN response to a field in VASP, with no result: 7,789 s on 16 vCPUs (AMD EPYC)."]}